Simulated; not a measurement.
{"formula": "Sc2Mg2Ag2AuIn", "space_group": "P-4m2", "property": "Bader charges", "method": {"name": "r²SCAN, with Bader's analysis of the density", "program": "our DFT code", "known_error": "In our tests on over 100 crystals, our DFT code's and VASP's mean charges of an element differed by 0.01 e in the median, and by about 0.3 e at most, in perchlorates, where our DFT code's match a calculation with all the electrons."}, "notes": ["Sites are numbered by element in the order of the structure's list, and are given only where an element's atoms differ by 0.05 e or more.", "A Bader charge is not an oxidation state: in a salt it's usually smaller, and in an alloy it also counts how the atoms share the space.", "Our own script averages the atoms' charges, and gives any maximum of the density on a bond between two like atoms of a non-metal or metalloid to those atoms.", "Electrons between the atoms, as in an electride, count as an atom's unless the density has a maximum there.", "The values leave out spin–orbit coupling."], "values": {"mean_charges_e": {"Sc": 1.53, "Mg": 1.55, "Ag": -1.3, "Au": -2.1, "In": -1.45}, "charges_of_unlike_sites_e": {"Ag1": -1.35, "Ag2": -1.25}, "mean_basin_volumes_Å3": {"Sc": 11.9, "Mg": 6.3, "Ag": 27.3, "Au": 32.2, "In": 32.2}}, "structure": {"cell": {"a": 4.77, "c": 6.831}, "sites": [["Sc", "2g", 0, 0.5, 0.2358], ["Mg", "2g", 0, 0.5, 0.7606], ["Ag", "1a", 0, 0, 0], ["Ag", "1c", 0.5, 0.5, 0.5], ["Au", "1b", 0.5, 0.5, 0], ["In", "1d", 0, 0, 0.5]], "relaxed_in": "r²SCAN", "starting_structure": "a calculated one from the Open Quantum Materials Database"}, "ground_state": {"method": "r²SCAN", "program": "our DFT code", "energy_above_hull_meV_per_atom": 23, "magnetic_order": "none"}, "run_times": {"this_property": ["Our DFT code, r²SCAN single point with Bader charges (8 atoms, 576 k-points): 36 s on 4 vCPUs (AMD EPYC)."]}}